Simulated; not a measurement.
{"formula": "YPt4Ag", "space_group": "F-43m", "property": "plasma frequency and Fermi velocity", "method": {"name": "r²SCAN", "program": "The DFT code and BoltzTraP2 26.3.1", "known_error": "In our tests on 28 metals, its plasma frequencies missed the measured ones by 13% in the median and were mostly too high, most of all in the magnets Fe and FeSn, at 1.7 and 2.6 times the measured."}, "notes": ["BoltzTraP2 interpolated the bands from 73 irreducible k-points. The sums over the Fermi surface are at 300 K, without spin–orbit coupling. The plasma frequency is Drude's, unscreened. All electrons are taken to have one mean free path λ, which isn't calculated. Correlations that make electrons heavier are left out."], "structure": {"cell": {"a": 7.523}, "sites": [["Y", "4a", 0, 0, 0], ["Pt", "16e", 0.6245, 0.6245, 0.6245], ["Ag", "4c", 0.25, 0.25, 0.25]], "relaxed_in": "r²SCAN", "starting_structure": "a calculated one from the Alexandria database"}, "values": {"plasma_frequency_eV": 4.96, "rms_fermi_velocity_1e5_m_per_s": 4.42, "resistivity_times_mean_free_path_1e-16_ohm_m2": 10.9}, "ground_state": {"method": "r²SCAN", "program": "dft", "energy_above_hull_meV_per_atom": 0, "magnetic_order": "none"}, "notes_on_the_results": {"notes": ["On their own k-mesh, these sums have 0.86 states per eV and atom at the Fermi level."]}, "run_times": {"this_property": ["r²SCAN single point with band energies, 3 runs (6 atoms, 432 k-points): from 8 s (bands at 35 k-points) to 21 s (bands at 320 k-points) on 4 vCPUs (AMD EPYC), summing to 37 s.", "BoltzTraP2, band interpolation and Boltzmann transport, 2 runs (6 atoms, 5 bands): 7 s (35 irreducible k-points) and 9 s (73 irreducible k-points) on 4 vCPUs (AMD EPYC).", "Together these used 3.5 vCPU-minutes."]}}